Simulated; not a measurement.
{"formula": "Li2PdH4", "space_group": "I4/mmm", "property": "spin–orbit splittings at the band edges", "method": {"name": "r²SCAN with spin–orbit coupling", "program": "dft", "known_error": "In our tests on 11 semiconductors with no atom heavier than tellurium, r²SCAN's split-off energies were typically 5% under the measured ones (in Carrier and Wei, arXiv:cond-mat/0403409), while its gaps are usually too narrow, and its spin splittings have had only one test against measurement (Sakano et al., arXiv:1205.3005)."}, "notes": ["The bands, and so the gap, were made self-consistent with spin–orbit coupling, with no atom moved.", "The crystal has an inversion, which with time reversal keeps every level twofold, so no band's spins are split.", "Coordinates of k are in the reciprocal axes of the conventional cell.", "The remaining notes are on the crystal's structure and ground state.", "The gap in r²SCAN is typically 20 to 30% too narrow, by our tests."], "caution": "The crystal's structure or ground state is in some doubt; see the notes after the results.", "structure": {"cell": {"a": 4.829, "c": 5.637}, "sites": [["Li", "4d", 0, 0.5, 0.25], ["Pd", "2a", 0, 0, 0], ["H", "8h", 0.2392, 0.2392, 0]], "relaxed_in": "r²SCAN", "starting_structure": "a calculated one, made by putting other elements into a structure from the Materials Project or the Crystallography Open Database and relaxing it with the learned potential PET-OMat"}, "values": {"r²SCAN_gap_without_the_coupling_eV": 1.67, "r²SCAN_gap_with_the_coupling_eV": 1.64, "valence_top_at": "zone-boundary point k = (0, 0, 1)", "conduction_bottom_at": "zone-boundary point k = (0.5, 0.5, 0.5)", "valence_spin_splitting_meV": 0, "valence_spin_splitting_coefficient_α_eV_Å": 0, "conduction_spin_splitting_meV": 0, "conduction_spin_splitting_coefficient_α_eV_Å": 0}, "ground_state": {"method": "r²SCAN", "program": "dft", "energy_above_hull_meV_per_atom": 13, "magnetic_order": "none"}, "notes_on_the_results": {"notes": ["Without the coupling, neither edge is a threefold level that lies clear of the other bands, so no split-off energy is given.", "The remaining notes are on the crystal's structure and ground state.", "Learned potentials relaxed some other structures of this formula and put them higher, and DFT didn't calculate them, so one may still be lower."]}, "run_times": {"this_property": ["r²SCAN+SOC single point with band energies (7 atoms, 5×5×5 k-mesh, with a search for the band edges over many further k-points): 5 s on 16 vCPUs (Intel Xeon)."]}}